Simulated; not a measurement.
{"formula": "Ca2Pd6ZnB", "space_group": "R-3m", "property": "optical response and colour of a metal", "method": {"name": "r²SCAN", "program": "dft", "known_error": "In our tests on 21 metals, its reflectance near 633 nm missed the measured one by 4 percentage points in the median, but by 19 to 28 in copper, TiN and AuAl₂, and in an earlier test by 38 in VN."}, "notes": ["The spectrum is that of independent particles, without local fields or spin–orbit coupling. The free electrons' damping isn't calculated, but taken as 0.1 eV. The transitions between bands are smeared by 0.1 eV, and their lifetimes, which would smooth peaks and dips, are left out.", "A reflectance is a flat surface's at normal incidence, and the colour is that of its mirror reflection in daylight. They and ε are means over polarisations. The film is free-standing and has that mean ε, and the sunlight is AM1.5G. The sphere is far smaller than the wavelength, and a value for a range is a mean over photon energy.", "The lowest plasmon is taken as the first energy at which ε₁ rises through zero with an ε₂ under 2, or under 5 if that zero is sharp."], "structure": {"cell": {"a": 5.711, "c": 18.743}, "sites": [["Ca", "6c", 0, 0, 0.2803], ["Pd", "18h", 0.1611, 0.8389, 0.1046], ["Zn", "3a", 0, 0, 0], ["B", "3b", 0, 0, 0.5]], "relaxed_in": "r²SCAN", "starting_structure": "a calculated one from the Alexandria database"}, "values": {"unscreened_plasma_energy_of_free_electrons_eV": 3.61, "least_unscreened_plasma_energy_over_polarisations_eV": 3.4, "polarisation_of_plasmon_and_onset": "along c", "lowest_plasmon_eV": null, "interband_onset_eV": null, "reflectance_percent": {"450 nm": 54, "550 nm": 57, "633 nm": 60, "650 nm": 59}, "permittivity_at_633_nm": {"ε1": -3.0, "ε2": 28}, "interband_ε2": {"0.5 eV": 34, "0.75 eV": 16, "1 eV": 20, "1.25 eV": 22, "1.5 eV": 24, "2 eV": 26, "3 eV": 11, "5 eV": 3.9}, "plasmonic_quality_−ε1/ε2_at_633_nm": 0.11, "colour_CIELAB": {"L*": 81, "a*": 1, "b*": 4, "C*": 4}, "sunlight_absorbed_by_an_opaque_piece_percent": 43, "daylight_through_a_10_nm_film_percent": 23, "width_of_hyperbolic_range_eV": 0.0, "absorption_of_a_small_sphere_in_water_um2_per_um3": {"400 to 700 nm": 18, "700 to 1350 nm": 4.8}, "mean_interband_ε2_from_800_to_2500_nm": 21}, "ground_state": {"method": "r²SCAN", "program": "dft", "energy_above_hull_meV_per_atom": 91, "magnetic_order": "none"}, "notes_on_the_results": {"notes": ["The free electrons' plasma energy is 3.61 eV (3.4 across c and 4.0 along c). The plasmon is given for light polarised along c, where the crystal conducts best. That polarisation's ε₁ first rises through zero at 6.21 eV, but with an ε₂ of 2.8 that is too damped to count as a plasmon. With such a loss a zero counts only if its width is under a fifth of its energy, and this one's width is 1.69 eV. That polarisation has no plasmon up to 24 eV.", "Up to 8 eV, the mean ε₂ of the transitions between bands has a local peak of 28 at 1.9 eV. For light polarised along c, the ε₂ of the transitions between bands is already over 1 at 0.3 eV, the lowest energy that is looked at, so no onset is given.", "At 633 nm, by axis, ε is −3.0 + 34i across c and −2.9 + 14i along c. Depending on the polarisation, it reflects 63% across c and 53% along c, a contrast of 11 points by the unrounded values.", "The absorption of a small sphere of it in water has no strong, clear peak between 0.5 and 5 eV, but rises to 83 μm² per μm³ by 5 eV. The sphere's plasmon needs ε₁ near −3.5 and a small ε₂.", "From 0.69 eV to 1.92 eV, ε₁ is negative for one polarisation and positive for another, and that is the widest of several such stretches. But to count as hyperbolic it has to be larger in size than ε₂ in both, and no such range is 0.05 eV wide. Within that stretch it comes nearest at 0.85 eV, where ε is 12 + 16i across c and −21 + 28i along c."]}, "run_times": {"this_property": ["r²SCAN single point with independent-particle optics (10 atoms, 432 k-points, 166 bands, k·p interpolation between the k-points): 3.1 min on 4 vCPUs (Intel Xeon)."]}}